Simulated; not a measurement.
{"formula": "LiTl2AgF8", "space_group": "P-1", "property": "effective masses", "method": {"name": "r²SCAN without spin–orbit coupling or phonons, as the bare bands' conductivity masses, averaged over each edge's carriers at 300 K", "program": "The DFT code and BoltzTraP2 26.3.1", "known_error": "Our tests don't cover masses that fail their checks, or that are from a gap under 0.1 eV."}, "notes": ["Carrier masses, by BoltzTraP2 on the DFT code's bands in r²SCAN without spin–orbit coupling, whose gap is 0.09 eV. They are averaged over the carriers in all of a band edge's valleys at 300 K, with one relaxation time. Below, k is in the reciprocal axes of the conventional cell. The figures in these notes are only a guide, and aren't given as values.", "Values are capped at 50 mₑ. A heavier mass is only rough, and the interpolation's noise can make it far too light.", "The remaining notes are on the crystal's structure and ground state.", "r²SCAN puts Cu's and Ag's filled d levels too high, so such a compound's gap is typically 1 to 2 eV too narrow, and can close."], "caution": "Some of these results are doubtful; see the notes after them.", "structure": {"cell": {"a": 4.091, "b": 5.593, "c": 7.231, "alpha": 93.73, "beta": 91.29, "gamma": 91.23}, "sites": [["Li", "1a", 0, 0, 0], ["Tl", "2i", 0.4276, 0.4785, 0.2434], ["Ag", "1b", 0, 0, 0.5], ["F", "2i", 0.077, 0.3635, 0.7457], ["F", "2i", 0.1058, 0.1684, 0.218], ["F", "2i", 0.4002, 0.7306, 0.0162], ["F", "2i", 0.4333, 0.7244, 0.5071]], "relaxed_in": "r²SCAN", "starting_structure": "a calculated one from the Alexandria database"}, "values": {"electron_mass_mₑ": null, "hole_mass_mₑ": null}, "ground_state": {"method": "r²SCAN", "program": "dft", "energy_above_hull_meV_per_atom": 46, "magnetic_order": "none"}, "notes_on_the_results": {"notes": ["Electrons, whose edge lies at Γ: 0.53 mₑ at 16° from [11−1], 0.67 at 21° from [101] and 1.13 at 20° from the normal to the ac plane, with a harmonic mean of 0.70. Their density-of-states mass, with all bands and valleys, is 0.79 mₑ. At the edge's own wavevector, the next band lies 2.17 eV higher. Among the states within 0.1 eV of the edge, that vertical distance falls to about 1.95 eV.", "Holes, whose edge lies at the zone-boundary point k = (0, 0.5, 0): 2.96 mₑ at 13° from [1−10], 20.0 at 21° from [11−1] and 56 at 18° from [111], with a harmonic mean of 7.40. Their density-of-states mass, with all bands and valleys, is 8.56 mₑ. At the edge's own wavevector, the next band lies 0.50 eV lower. Among the states within 0.1 eV of the edge, that vertical distance falls to about 0.37 eV.", "With a gap under 0.1 eV the masses are unsure, since a slight error in the levels could close it, or change a light mass greatly."]}, "run_times": {"this_property": ["r²SCAN single point with band energies, 5 runs (12 atoms, 280 k-points): from 9 s to 17 s (both of those: bands at 320 k-points) on 16 vCPUs, summing to 62 s.", "BoltzTraP2, band interpolation and Boltzmann transport (12 atoms, 3 bands, 694 irreducible k-points): 13 s on 4 vCPUs (AMD EPYC).", "Together these used 17 vCPU-minutes."]}}